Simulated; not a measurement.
{"formula": "CsNbOCl4", "space_group": "C2", "property": "relaxed structure and formation energy", "method": {"name": "r²SCAN+rVV10", "program": "dft"}, "notes": ["The hull is built from a list of measured and predicted phases of these elements, in the same method. Most of those were relaxed by a learned potential and then loosely by DFT, which in a few left the potential's cell as it was.", "In our tests the cohesive energies of 22 transition metals missed by 0.4 eV per atom on average, and a compound carries its elements' errors in proportion.", "A label such as Cl1 counts that element's sites, in the structure's order.", "The formation energy is relative to bcc Cs, bcc Nb, O₂ molecules and Cl₂ molecules.", "The gap of a halide in r²SCAN+rVV10 is typically 25 to 35% too narrow, by our tests."], "values": {"formation_energy_eV_per_atom": -2.134, "energy_above_hull_meV_per_atom": 15, "cohesive_energy_eV_per_atom": 4.37, "band_gap_eV": 2.86, "gap_is_direct": false, "least_direct_gap_eV": 2.99, "density_g_per_cm3": 3.52, "volume_Å3_per_atom": 25.89, "magnetic_order": "none", "dimensions_of_bonding": 3, "is_polar": true, "nearest_neighbours_Å": {"Nb–O": 1.75, "Nb–Cl": 2.38, "Cs–Cl": 3.4}, "neighbours": {"Cs": "10 Cl at 3.40 to 3.85 Å", "Nb": "2 O at 1.75 and 2.31 Å and 4 Cl (2 at 2.38 and 2 at 2.41 Å) [NbO₂Cl₄ octahedron, uneven bonds, angles 82 to 98°]", "O": "2 Nb at 1.75 and 2.31 Å (180° apart)", "Cl1": "1 Nb at 2.38 Å and 2 Cs at 3.40 and 3.44 Å", "Cl2": "1 Nb at 2.41 Å and 3 Cs (1 at 3.55, 1 at 3.57 and 1 at 3.85 Å)"}, "shortest_distances_of_other_pairs_Å": {"Cs–O": 3.99}, "lowest_mixture_of_other_formulas": [{"formula": "Cs2Nb3O5Cl7", "space_group": "C2/c", "share_of_atoms": 0.405, "formation_energy_eV_per_atom": -2.395, "structure_is_from": "the Materials Project"}, {"formula": "CsNbCl6", "space_group": "C2/c", "share_of_atoms": 0.381, "formation_energy_eV_per_atom": -1.857, "structure_is_from": "the Materials Project"}, {"formula": "Cs2NbOCl5", "space_group": "I4mm", "share_of_atoms": 0.214, "formation_energy_eV_per_atom": -2.207, "structure_is_from": "Alexandria"}], "energy_above_that_mixture_meV_per_atom": 15}, "structure": {"cell": {"a": 12.009, "b": 4.061, "c": 7.971, "beta": 111.18}, "sites": [["Cs", "2a", 0, 0, 0], ["Nb", "2b", 0, 0.5691, 0.5], ["O", "2b", 0, 0.9997, 0.5], ["Cl", "4c", 0.1422, 0.4923, 0.3593], ["Cl", "4c", 0.1562, 0.4958, 0.7903]], "relaxed_in": "r²SCAN+rVV10", "before_relaxation": {"source": "a calculated one, made by putting other elements into a structure from the Materials Project or the Crystallography Open Database and relaxing it with the learned potential PET-OMat", "space_group": "C2", "cell": {"a": 13.697, "b": 4.228, "c": 8.018, "beta": 107.74}, "sites": [["Cs", "2a", 0, 0, 0], ["Nb", "2b", 0, 0.5726, 0.5], ["O", "2b", 0, 0.9922, 0.5], ["Cl", "4c", 0.1278, 0.4913, 0.354], ["Cl", "4c", 0.1316, 0.4939, 0.7774]]}}, "notes_on_the_results": {"notes": ["DFT reaches this structure both by itself and after a learned potential has taken the relaxation's first steps. No distortion of lower symmetry was looked for, except any that an order of spins or orbitals brings, so the crystal may be unstable against one.", "Through its 2 O and 4 Cl, Nb shares corners with 2 Nb (Nb–O–Nb 180°). That count leaves out Cs.", "The crystal's strongest bonds, judged by their lengths, formed layers before its relaxation, and now form a three-dimensional network. A bond that joins them, Cs–Cl, has shortened from 4.81 to 3.85 Å.", "Another structure of this formula, one built by analogy with a form of TlNbOCl₄, in space group Pbca, lies 9 meV per atom below the crystal. That structure has a formation energy of −2.144 eV per atom and 28.5 Å³ per atom, and is listed with 56 atoms in its primitive cell. On its own mesh of k-points, that structure's gap is 3.0 eV in r²SCAN+rVV10.", "No moments survive from a start with parallel spins.", "The band gap is indirect, from the zone-boundary point k = (1, 0, −0.5) to the zone-boundary point k = (1, 0, 0). The least direct gap lies at Γ. Here k is in the reciprocal axes of the conventional cell."], "on_the_method": {"known_error": "On compounds with a large volume per atom in our tests, it missed measured formation enthalpies by 0.06 eV per atom and volumes by 1.7% on average. Its competing phases and elements may have used any of our builds. Put on one zero, their energies agreed within 0.13 meV per atom in nine of ten, but about one magnetic run in fifty ended in another state."}}, "run_times": {"relaxation_and_ground_state": ["r²SCAN+rVV10 single point, 3 runs (7 atoms): from 9 s (240 k-points) to 12 s (60 k-points, spin-polarised) on 4 vCPUs (AMD EPYC), summing to 32 s.", "r²SCAN+rVV10 relaxation, 3 runs (7 atoms): from 4 s (36 k-points, 2 steps) to 11 s (36 k-points, 7 steps) on 4 vCPUs (AMD EPYC), summing to 25 s.", "r²SCAN+rVV10 single point with band energies, 2 runs (7 atoms, 60 k-points): 5 s (bands at 24 k-points) and 10 s (bands at 87 k-points) on 4 vCPUs (AMD EPYC).", "Together these used 4.8 vCPU-minutes."]}}